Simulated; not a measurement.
{"formula": "Sr3AlSb3", "space_group": "Cmce", "property": "point defect", "of": {"defect": "C on Sb's site", "site": ["Sb", "8f", 0, 0.2125, 0.3929]}, "method": {"name": "HSE06 supercell at one k-point, with the atoms held where r²SCAN+rVV10 left them after a search in PBEsol, and corrected for its size", "program": "VASP 6.6.1, with our DFT code for the band gap and the permittivities, and pydefect 0.10.1 for the correction", "known_error": "Only two deep acceptors' levels were checked, which were 0.06 and 0.13 eV deeper than measured."}, "notes": ["Only the nearest neighbours are listed, so longer bonds may be left out.", "The remaining notes are on the crystal's structure and ground state.", "Without spin–orbit coupling, a narrow gap in r²SCAN+rVV10 of a compound of Sb, Te, Hg or Tl can be too wide as well as too narrow.", "With spin–orbit coupling a gap in r²SCAN+rVV10 is usually too narrow, so it needn't be nearer the real one than the gap without."], "caution": "The crystal's structure or ground state is in some doubt; see the notes after the results.", "values": {"host_band_gap_eV": 1.02, "stable_charges": [1, -1], "transition_levels": [{"charges": "+1/-1", "above_valence_band_eV": 0.33, "below_conduction_band_eV": 0.69}]}, "structure": {"cell": {"a": 20.421, "b": 6.906, "c": 13.524}, "sites": [["Sr", "8f", 0, 0.1888, 0.1466], ["Sr", "16g", 0.1758, 0.1968, 0.8703], ["Al", "8d", 0.4138, 0, 0], ["Sb", "8f", 0, 0.2125, 0.3929], ["Sb", "16g", 0.1605, 0.2115, 0.6223]], "relaxed_in": "r²SCAN+rVV10", "starting_structure": "a calculated one from the Materials Project"}, "ground_state": {"method": "r²SCAN+rVV10", "program": "our DFT code", "energy_above_hull_meV_per_atom": 0, "magnetic_order": "none"}, "notes_on_the_results": {"notes": ["Charges from +1 to −1 were calculated, in a supercell of 56 atoms whose images lie 10.8 Å apart. There, at one k-point, VASP relaxed nine defect structures with PBEsol, and then, with r²SCAN+rVV10, the best at each charge that the defect held. A relaxation stops, often at its first step in the second functional, once it is predicted to gain under 4 meV more in the first or 8 meV in the second, and that gain is counted. One that runs out of steps may have up to 50 meV left. The size correction (after Kumagai and Oba) uses a static permittivity of 15.0 to 16.7 by axis. Of two sites it is on the one that is lowest at a charge of −1, by 1.21 eV in PBEsol. Its other charges were started only there, and on another site its levels may differ.", "VASP then ran HSE06 on four of the defect's structures and on the perfect cell, with the atoms held. Those are the states that were stable in r²SCAN or might become so, and the hybrid hasn't tested any other charge. The valence-band top is the perfect cell's highest level, moved by r²SCAN's step from its k-point to the true top, and the gap of 1.0 eV is HSE06's by our DFT code. These values leave out spin–orbit coupling, which narrows the ground state's gap by 0.18 eV.", "As the Fermi level rises through the gap, the defect's charge goes from +1 to −1. (+1/−1) lies 0.33 eV above the valence-band top and 0.69 eV below the conduction-band bottom. It takes more than one electron at once (negative U), and there the charge 0 lies 0.31 eV higher by a hydrogen-like estimate.", "Counting from the valence-band top, the study from r²SCAN+rVV10's energies, in the same gap, has (+1/−1) at 0.15 eV.", "At a charge of −1, it has 2 Al at 1.96 Å and 4 Sr at 2.75 to 3.70 Å, where Sb had 2 Al at 2.71 Å and 6 Sr at 3.33 to 3.66 Å, and lies 0.3 Å off the site, and 2 Sr atoms have moved 0.8 Å towards the defect's site. At a charge of +1, it has 2 Al at 1.89 Å and 2 Sr at 2.76 to 2.80 Å, where Sb had 2 Al at 2.71 Å and 6 Sr at 3.33 to 3.66 Å, and lies 1.8 Å off the site.", "The remaining notes are on the crystal's structure and ground state.", "The ground state's band edges weren't searched for again with spin–orbit coupling, so its gap with that may be too wide."]}, "run_times": {"this_property": ["Our DFT code, r²SCAN single point (28 atoms, 12 k-points): 20 s on 4 vCPUs (Intel Xeon).", "Our DFT code, r²SCAN single point (28 atoms, 48 k-points): 72 s on 16 vCPUs (Intel Xeon).", "Our DFT code, r²SCAN single point with band energies, 3 runs (28 atoms): from 20 s (45 k-points, bands at 4 k-points) to 64 s (45 k-points, bands at 49 k-points) on 16 vCPUs (Intel Xeon), summing to 1.9 min.", "Our DFT code, HSE06 single point (28 atoms, 6 k-points): 78 s on 32 vCPUs (Intel Xeon).", "Our DFT code, r²SCAN DFPT Γ-point phonons, permittivity and Born charges with their ground state (28 atoms, 45 k-points, 128-point k-mesh for the field's response in a reduced basis): 33 min on 32 vCPUs (Intel Xeon).", "pydefect, finite-size charge corrections, 18 runs: 2 to 3 s each on 4 vCPUs (AMD EPYC), summing to 46 s.", "Its runs, timed or not, include those on the perfect crystal, and the semilocal search for the defect's structures."]}}